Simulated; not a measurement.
{"formula": "Sc3PS2", "space_group": "Immm", "property": "plasma frequency and Fermi velocity", "method": {"name": "r²SCAN", "program": "The DFT code and BoltzTraP2 26.3.1", "known_error": "In our tests on 28 metals, its plasma frequencies missed the measured ones by 13% in the median and were mostly too high, most of all in the magnets Fe and FeSn, at 1.7 and 2.6 times the measured."}, "notes": ["BoltzTraP2 interpolated the bands from 308 irreducible k-points. The sums over the Fermi surface are at 300 K, without spin–orbit coupling. The plasma frequency is Drude's, unscreened. All electrons are taken to have one mean free path λ, which isn't calculated. Correlations that make electrons heavier are left out."], "values": {"plasma_frequency_eV": 5.05, "rms_fermi_velocity_1e5_m_per_s": 6.45, "resistivity_times_mean_free_path_1e-16_ohm_m2": 13.2, "lowest_plasma_frequency_eV": 4.27, "highest_plasma_frequency_eV": 5.72, "resistivity_times_mean_free_path_along_best_axis_1e-16_ohm_m2": 10.9, "resistivity_times_mean_free_path_along_worst_axis_1e-16_ohm_m2": 17.0}, "structure": {"cell": {"a": 3.712, "b": 5.234, "c": 11.173}, "sites": [["Sc", "2a", 0, 0, 0], ["Sc", "4i", 0, 0, 0.3401], ["P", "2d", 0.5, 0, 0.5], ["S", "4j", 0.5, 0, 0.1682]], "relaxed_in": "r²SCAN", "starting_structure": "a calculated one from the Alexandria database"}, "ground_state": {"method": "r²SCAN", "program": "dft", "energy_above_hull_meV_per_atom": 0, "magnetic_order": "none"}, "notes_on_the_results": {"notes": ["The plasma frequency is 5.72 eV along b, 5.05 along a and 4.27 along c, with a root mean square of 5.05. On their own k-mesh, these sums have 0.42 states per eV and atom at the Fermi level.", "The resistivity times λ is 10.9 × 10⁻¹⁶ Ω m² along b, 13.1 along a and 17.0 along c, with a harmonic mean of 13.2."]}, "run_times": {"this_property": ["r²SCAN single point with band energies (6 atoms, 432 k-points, bands at 112 k-points): 14 s on 4 vCPUs (AMD EPYC).", "r²SCAN single point with band energies, 2 runs (6 atoms, 432 k-points): 8 s (bands at 308 k-points) and 8 s (bands at 320 k-points) on 16 vCPUs (AMD EPYC).", "BoltzTraP2, band interpolation and Boltzmann transport, 2 runs (6 atoms, 6 bands): 12 s (112 irreducible k-points) and 13 s (308 irreducible k-points) on 4 vCPUs (AMD EPYC).", "Together these used 6.9 vCPU-minutes."]}}